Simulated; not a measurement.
{"material": "amorphous Ga₀.₆Nb₀.₄O₁.₉ on Si", "family": "amorphous insulators on silicon, germanium and other cubic channels", "design": {"channel": "Si", "host": "Ga", "guest": "Nb", "share": 0.4, "nitrogen": 0}, "what": "one cell of amorphous Ga₀.₆Nb₀.₄O₁.₉", "formula": "Ga23Nb15O72", "method": "Quenched from the melt with the learned potential PET-MAD, which also gave the vibrations, and relaxed with its cell in r²SCAN (our DFT code). The gap with vibrations is from one snapshot, so its difference from the gap at rest is noisy. A gap is at Γ. It passes over one filled level for every 20 anions, and up to as many empty ones that are spread over fewer than ten atoms. The optical permittivity is from r²SCAN in VASP.", "check_against_measurements": {"summary": "This method failed its check, against internal photoemission from one group on 12 channels and photoemission from seven groups on silicon. Between channels, a change in the insulator's conduction edge over the channel's valence edge was 0.68 eV off (root mean square), where 0.5 was allowed and predicting no change gives 0.70. A change of insulator was 0.69 eV off for electrons, against 0.64, and 0.87 for holes, against 0.92. Without silica, both were about twice as far off as predicting no change. Against internal photoemission, the conduction edges of insulators other than silica lay 0.5 eV too low on silicon, on average, and 0.5 eV too high on germanium. Barriers for holes were 0.7 eV too high on average, and Al₂O₃'s and HfO₂'s on silicon 0.9 to 2.3 eV too high. Nine of the alloy channels weren't compared, SiGe among them. The channel's gap, which the barrier for electrons subtracts, is unchecked, as are the density, the permittivity and the bonds.", "properties": {}}, "caveats": ["By our own rule, a cell is partly crystallised if its cations' strongest Bragg peak is over half a perfect crystal's. Glassy ones have 0.15 to 0.4 of it, and some lie between.", "The hybrid's gaps of these glasses can miss those of real films by about 2 eV either way. Silica's is 9.9 eV against a measured 8.9 (Afanas'ev and Stesmans, 2000)."], "quench_ps": 14.7, "partly_crystallised": false, "density_g_cm3": 4.492, "optical_permittivity_zz": 3.745, "gap_ev": {"r2scan": 3.739, "hse06": 4.861, "dielectric_dependent_pbe0": 5.789, "dielectric_dependent_pbe0_with_vibrations": 5.541}, "cations": {"Ga": {"anions_around": 4.435, "median_bond_angstrom": 1.869}, "Nb": {"anions_around": 5.533, "median_bond_angstrom": 1.961}}, "largest_force_left_ev_angstrom": 0.056, "structure_from_learned_potential": {"lattice_angstrom": [[11.535, 0.0, 0.0], [0.0, 11.535, 0.0], [0.0, 0.0, 11.535]], "sites_fractional": [["O", 0.2525, 0.1644, 0.3178], ["O", 0.9826, 0.3702, 0.7331], ["O", 0.3145, 0.9391, 0.7125], ["O", 0.5995, 0.155, 0.0864], ["O", 0.1282, 0.1779, 0.813], ["Ga", 0.1774, 0.8702, 0.0481], ["O", 0.4344, 0.3985, 0.554], ["O", 0.267, 0.1848, 0.5812], ["O", 0.2564, 0.407, 0.6926], ["Nb", 0.9738, 0.7845, 0.3865], ["O", 0.2841, 0.7556, 0.9793], ["Ga", 0.8067, 0.3187, 0.9683], ["O", 0.9065, 0.6223, 0.6997], ["O", 0.194, 0.9842, 0.152], ["Ga", 0.8592, 0.5516, 0.1879], ["O", 0.3676, 0.9823, 0.4708], ["Ga", 0.0855, 0.0353, 0.8503], ["Nb", 0.5275, 0.3419, 0.434], ["Ga", 0.7217, 0.1998, 0.1967], ["Ga", 0.0882, 0.3794, 0.0739], ["Ga", 0.5508, 0.7293, 0.7243], ["O", 0.8132, 0.2034, 0.3481], ["O", 0.4692, 0.9535, 0.0298], ["Ga", 0.6728, 0.5703, 0.5372], ["O", 0.0368, 0.9167, 0.3296], ["O", 0.236, 0.4326, 0.421], ["O", 0.8672, 0.8589, 0.1093], ["O", 0.0735, 0.2141, 0.0675], ["O", 0.0764, 0.5384, 0.5592], ["O", 0.0191, 0.5073, 0.1475], ["O", 0.9455, 0.3463, 0.4989], ["Ga", 0.9367, 0.7438, 0.0252], ["O", 0.928, 0.6753, 0.268], ["O", 0.3251, 0.6241, 0.5643], ["O", 0.6396, 0.4716, 0.4139], ["O", 0.835, 0.884, 0.3878], ["Nb", 0.9494, 0.4751, 0.6237], ["Nb", 0.8058, 0.3533, 0.4265], ["Nb", 0.9143, 0.0508, 0.3512], ["O", 0.6527, 0.5227, 0.9134], ["O", 0.3339, 0.1519, 0.0856], ["O", 0.1794, 0.391, 0.929], ["O", 0.2041, 0.3349, 0.18], ["O", 0.4264, 0.2495, 0.8836], ["O", 0.5818, 0.8336, 0.6098], ["Nb", 0.2692, 0.8067, 0.8058], ["O", 0.5151, 0.3794, 0.0494], ["Ga", 0.3078, 0.3562, 0.8392], ["O", 0.6812, 0.559, 0.1708], ["O", 0.3981, 0.7151, 0.7706], ["O", 0.4307, 0.4657, 0.8154], ["O", 0.4486, 0.429, 0.2871], ["O", 0.0298, 0.1279, 0.278], ["Nb", 0.5867, 0.4252, 0.1793], ["Ga", 0.0571, 0.3079, 0.8573], ["O", 0.6809, 0.2968, 0.8618], ["Nb", 0.467, 0.1277, 0.0042], ["Ga", 0.6515, 0.1288, 0.5832], ["Ga", 0.3983, 0.5268, 0.6643], ["O", 0.8254, 0.8633, 0.6498], ["O", 0.8258, 0.6305, 0.0426], ["O", 0.6134, 0.7586, 0.8724], ["Ga", 0.2024, 0.5894, 0.478], ["Nb", 0.6794, 0.8501, 0.4799], ["O", 0.2587, 0.57, 0.1793], ["Nb", 0.1748, 0.1445, 0.1744], ["O", 0.9339, 0.0729, 0.5074], ["O", 0.3847, 0.7846, 0.2001], ["O", 0.2025, 0.9357, 0.9017], ["Nb", 0.362, 0.0578, 0.6092], ["Ga", 0.3534, 0.6662, 0.0928], ["O", 0.4843, 0.0205, 0.2498], ["O", 0.7468, 0.6991, 0.4884], ["Ga", 0.5509, 0.388, 0.8868], ["O", 0.5895, 0.827, 0.3432], ["O", 0.6286, 0.814, 0.0892], ["O", 0.7543, 0.9567, 0.9218], ["Ga", 0.2718, 0.3397, 0.5502], ["Ga", 0.3797, 0.0827, 0.3467], ["Nb", 0.9552, 0.7773, 0.7111], ["Ga", 0.8827, 0.0159, 0.6468], ["Ga", 0.288, 0.4304, 0.2667], ["Ga", 0.1047, 0.6293, 0.2091], ["O", 0.8281, 0.1591, 0.9533], ["O", 0.6608, 0.2741, 0.5166], ["O", 0.7869, 0.4645, 0.574], ["O", 0.618, 0.2943, 0.2804], ["Ga", 0.7062, 0.1288, 0.8492], ["O", 0.5064, 0.1138, 0.6438], ["O", 0.845, 0.445, 0.3059], ["Nb", 0.8602, 0.0005, 0.0392], ["O", 0.4558, 0.2023, 0.4202], ["O", 0.7643, 0.1133, 0.6988], ["O", 0.5649, 0.0547, 0.8661], ["O", 0.1383, 0.7496, 0.7437], ["Ga", 0.601, 0.908, 0.941], ["O", 0.4981, 0.611, 0.0628], ["O", 0.8095, 0.0643, 0.1888], ["O", 0.0101, 0.7758, 0.5426], ["O", 0.5628, 0.5873, 0.6512], ["Nb", 0.5156, 0.8719, 0.2001], ["O", 0.0113, 0.9957, 0.9888], ["O", 0.9522, 0.3769, 0.9608], ["Nb", 0.6506, 0.6461, 0.0093], ["O", 0.6886, 0.0154, 0.4838], ["O", 0.0833, 0.7451, 0.0929], ["O", 0.0063, 0.9644, 0.7321], ["O", 0.1318, 0.6758, 0.3609], ["O", 0.9423, 0.7773, 0.8721], ["O", 0.7448, 0.3419, 0.1142]]}, "structure_after_r2scan": {"lattice_angstrom": [[11.502, 0.188, -0.127], [0.188, 11.586, 0.283], [-0.127, 0.283, 11.523]], "sites_fractional": [["O", 0.2613, 0.1622, 0.3129], ["O", 0.9837, 0.3708, 0.7443], ["O", 0.3105, 0.9359, 0.7116], ["O", 0.6057, 0.1547, 0.0921], ["O", 0.1192, 0.1734, 0.8116], ["Ga", 0.1707, 0.8755, 0.0468], ["O", 0.4362, 0.3945, 0.5577], ["O", 0.2653, 0.1817, 0.5764], ["O", 0.255, 0.405, 0.6897], ["Nb", 0.9719, 0.7815, 0.3837], ["O", 0.2848, 0.753, 0.9844], ["Ga", 0.8035, 0.3212, 0.9682], ["O", 0.9125, 0.619, 0.697], ["O", 0.1984, 0.9841, 0.1498], ["Ga", 0.8592, 0.5521, 0.1939], ["O", 0.377, 0.9813, 0.4716], ["Ga", 0.0818, 0.0297, 0.8429], ["Nb", 0.5259, 0.3483, 0.4321], ["Ga", 0.7217, 0.2045, 0.2017], ["Ga", 0.0829, 0.3853, 0.0733], ["Ga", 0.5511, 0.7267, 0.725], ["O", 0.8139, 0.2016, 0.3486], ["O", 0.4725, 0.9577, 0.0297], ["Ga", 0.671, 0.5709, 0.5354], ["O", 0.0349, 0.9121, 0.3203], ["O", 0.2377, 0.4313, 0.4199], ["O", 0.8606, 0.8617, 0.1074], ["O", 0.0768, 0.2162, 0.0588], ["O", 0.07, 0.5287, 0.5472], ["O", 0.0163, 0.5123, 0.1474], ["O", 0.9438, 0.3301, 0.5142], ["Ga", 0.9301, 0.7508, 0.0218], ["O", 0.9224, 0.6761, 0.2684], ["O", 0.3203, 0.6233, 0.5611], ["O", 0.6312, 0.4775, 0.4154], ["O", 0.8366, 0.8886, 0.3888], ["Nb", 0.9492, 0.4705, 0.626], ["Nb", 0.8088, 0.3466, 0.4332], ["Nb", 0.9239, 0.0515, 0.3484], ["O", 0.6433, 0.5264, 0.9201], ["O", 0.3341, 0.1562, 0.083], ["O", 0.1748, 0.3897, 0.9286], ["O", 0.1984, 0.335, 0.1808], ["O", 0.4259, 0.2553, 0.8848], ["O", 0.5846, 0.8306, 0.6081], ["Nb", 0.2692, 0.8035, 0.8112], ["O", 0.5111, 0.3758, 0.0486], ["Ga", 0.303, 0.3626, 0.8405], ["O", 0.6899, 0.5562, 0.1725], ["O", 0.3996, 0.7177, 0.7711], ["O", 0.4236, 0.4725, 0.8156], ["O", 0.4442, 0.4305, 0.2825], ["O", 0.0385, 0.1295, 0.2778], ["Nb", 0.5812, 0.433, 0.173], ["Ga", 0.0537, 0.2961, 0.8742], ["O", 0.6783, 0.302, 0.8596], ["Nb", 0.4709, 0.1329, 0.0084], ["Ga", 0.6449, 0.1272, 0.5803], ["Ga", 0.4014, 0.5238, 0.659], ["O", 0.8261, 0.8628, 0.6376], ["O", 0.8225, 0.6369, 0.0403], ["O", 0.6133, 0.7645, 0.8721], ["Ga", 0.1984, 0.585, 0.4758], ["Nb", 0.6865, 0.8515, 0.484], ["O", 0.2551, 0.5703, 0.1804], ["Nb", 0.1813, 0.1431, 0.1717], ["O", 0.9404, 0.0686, 0.505], ["O", 0.3893, 0.7814, 0.2042], ["O", 0.2059, 0.9355, 0.8993], ["Nb", 0.3621, 0.0527, 0.6079], ["Ga", 0.3574, 0.6643, 0.1033], ["O", 0.4841, 0.0202, 0.2425], ["O", 0.751, 0.6966, 0.4899], ["Ga", 0.5472, 0.3919, 0.8882], ["O", 0.5963, 0.8301, 0.3437], ["O", 0.6241, 0.8065, 0.0881], ["O", 0.7534, 0.9665, 0.9252], ["Ga", 0.2731, 0.3367, 0.5535], ["Ga", 0.3946, 0.0853, 0.3479], ["Nb", 0.9591, 0.7714, 0.7081], ["Ga", 0.8788, 0.0143, 0.6413], ["Ga", 0.2828, 0.4268, 0.2658], ["Ga", 0.1017, 0.6315, 0.2065], ["O", 0.8358, 0.1634, 0.9456], ["O", 0.6625, 0.2745, 0.5176], ["O", 0.7876, 0.462, 0.5736], ["O", 0.6207, 0.3048, 0.2821], ["Ga", 0.7071, 0.1337, 0.8466], ["O", 0.5049, 0.1071, 0.6464], ["O", 0.851, 0.4432, 0.3153], ["Nb", 0.8643, 0.0076, 0.0405], ["O", 0.4634, 0.2053, 0.4187], ["O", 0.7615, 0.1107, 0.6971], ["O", 0.5645, 0.0661, 0.8704], ["O", 0.1372, 0.7482, 0.7491], ["Ga", 0.602, 0.9128, 0.9398], ["O", 0.5022, 0.5987, 0.0843], ["O", 0.821, 0.0715, 0.187], ["O", 0.0138, 0.7708, 0.5396], ["O", 0.563, 0.5871, 0.6512], ["Nb", 0.5161, 0.8703, 0.2004], ["O", 0.0151, 0.9841, 0.9875], ["O", 0.9469, 0.3808, 0.9652], ["Nb", 0.6522, 0.6484, 0.0126], ["O", 0.6836, 0.0169, 0.4838], ["O", 0.0784, 0.7506, 0.0902], ["O", 0.0034, 0.9583, 0.7296], ["O", 0.1305, 0.6767, 0.3557], ["O", 0.9338, 0.7728, 0.8665], ["O", 0.7422, 0.3434, 0.1118]]}, "run_times": ["r²SCAN and HSE06 on the channel's crystal in our DFT code (8 atoms): 26 s on 16 vCPUs (Intel Xeon).", "melt, quench and vibrations of the glass with PET-MAD, 6 runs (110 atoms): 2,118 to 2,703 s each on 4 vCPUs (AMD EPYC).", "r²SCAN relaxation of the glass in our DFT code, 6 runs (110 atoms): 186 to 774 s each on 16 vCPUs (AMD EPYC, Intel Xeon).", "levels of the glass in our DFT code, once with HSE06 and twice with dielectric-dependent PBE0, 6 runs (110 atoms): 382 to 676 s each on 16 vCPUs (AMD EPYC, Intel Xeon).", "melt and quench of the insulator on the channel with PET-MAD, 10 runs (226 atoms): 1,170 to 1,591 s each on 16 vCPUs (AMD EPYC).", "r²SCAN relaxation of the stack in our DFT code, 10 runs (226 atoms): 183 to 488 s each on 16 vCPUs (AMD EPYC, Intel Xeon)."]}